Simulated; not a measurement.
{"formula": "La2AgCuO2Se2", "space_group": "P-4m2", "property": "relaxed structure and formation energy", "method": {"name": "r²SCAN", "program": "dft", "known_error": "On compounds other than oxides and halides in our tests, it missed measured formation enthalpies by 0.06 eV per atom and volumes by 1.6% on average. Its competing phases and elements may have used any of our builds. Put on one zero, their energies agreed within 0.13 meV per atom in nine of ten, but about one magnetic run in fifty ended in another state."}, "notes": ["A learned potential took the relaxation's first steps, and DFT finished it. No distortion of lower symmetry was looked for, except any that an order of spins or orbitals brings, so the crystal may be unstable against one.", "The hull is built from a list of measured and predicted phases of these elements, in the same method. Most of those were relaxed by a learned potential and then loosely by DFT, which in a few left the potential's cell as it was.", "In our tests the cohesive energies of 22 transition metals missed by 0.4 eV per atom on average, and a compound carries its elements' errors in proportion.", "A label such as O1 counts that element's sites, in the structure's order.", "Our list of phases has no other structure of this formula, so none was compared.", "r²SCAN binds monovalent Cu in oxides too weakly against divalent Cu and the metal, by about 0.1 eV for each Cu atom in our test against measurement. So it makes Cu₂O unstable against CuO and Cu, though the real one is stable.", "r²SCAN puts Cu's and Ag's filled d levels too high, so such a compound's gap is typically 0.6 to 1.1 eV too narrow, and can close."], "structure": {"cell": {"a": 4.096, "c": 9.142}, "sites": [["Ag", "1a", 0, 0, 0], ["La", "2g", 0, 0.5, 0.3664], ["Cu", "1b", 0.5, 0.5, 0], ["O", "1c", 0.5, 0.5, 0.5], ["O", "1d", 0, 0, 0.5], ["Se", "2g", 0, 0.5, 0.8163]], "relaxed_in": "r²SCAN", "before_relaxation": {"source": "a calculated one from the Open Quantum Materials Database", "space_group": "P-4m2", "cell": {"a": 4.102, "c": 9.114}, "sites": [["Ag", "1a", 0, 0, 0], ["La", "2g", 0, 0.5, 0.3666], ["Cu", "1b", 0.5, 0.5, 0], ["O", "1c", 0.5, 0.5, 0.5], ["O", "1d", 0, 0, 0.5], ["Se", "2g", 0, 0.5, 0.8144]]}}, "values": {"formation_energy_eV_per_atom": -2.193, "energy_above_hull_meV_per_atom": 29, "cohesive_energy_eV_per_atom": 5.36, "band_gap_eV": 1.73, "gap_is_direct": true, "least_direct_gap_eV": 1.73, "density_g_per_cm3": 6.92, "volume_Å3_per_atom": 19.17, "magnetic_order": "none", "dimensions_of_bonding": 3, "is_polar": false, "nearest_neighbours_Å": {"La–O": 2.38, "Ag–Se": 2.65, "Cu–Se": 2.65}, "neighbours": {"Ag": "4 Se at 2.65 Å and 4 Cu at 2.90 Å [AgSe₄ tetrahedron, angles 101 to 114°]", "La": "4 O at 2.38 Å and 4 Se at 3.34 Å [1 more Se at 4.11 Å]", "Cu": "4 Se at 2.65 Å and 4 Ag at 2.90 Å [CuSe₄ tetrahedron, angles 101 to 114°]", "O1": "4 La at 2.38 Å", "O2": "4 La at 2.38 Å", "Se": "2 Ag at 2.65 Å, 2 Cu at 2.65 Å and 4 La at 3.34 Å"}, "shortest_distances_of_other_pairs_Å": {"La–La": 3.79, "Ag–La": 3.93, "La–Cu": 3.93}, "lowest_mixture_of_other_formulas": [{"formula": "LaAgOSe", "space_group": "P4/nmm", "share_of_atoms": 0.5, "formation_energy_eV_per_atom": -2.221, "structure_is_from": "OQMD"}, {"formula": "LaCuOSe", "space_group": "P4/nmm", "share_of_atoms": 0.5, "formation_energy_eV_per_atom": -2.223, "structure_is_from": "the Materials Project"}], "energy_above_that_mixture_meV_per_atom": 29}, "notes_on_the_results": {"notes": ["Through its 4 Se, Ag shares edges with 4 La and 4 Cu, and corners with 4 Ag (Ag–Se–Ag 101°) and 8 La. Through its 4 O and 4 Se, La shares faces with 4 La, edges with 2 Ag, 4 La and 2 Cu, and corners with 4 Ag, 4 La and 4 Cu. Through its 4 Se, Cu shares edges with 4 Ag and 4 La, and corners with 8 La and 4 Cu (Cu–Se–Cu 101°).", "The formation energy is relative to fcc Ag, double hcp La, fcc Cu, O₂ molecules and trigonal Se.", "No moments survive from a start with parallel spins.", "The band gap is direct, at Γ."]}, "run_times": {"relaxation_and_ground_state": ["The learned potential PET-MAD, first guess at the structure, which DFT may not use (8 atoms): 8 s on 4 vCPUs (AMD EPYC).", "r²SCAN single point, 2 runs (8 atoms): 12 s (64 k-points, spin-polarised) and 16 s (256 k-points) on 4 vCPUs (AMD EPYC).", "r²SCAN relaxation (8 atoms, 64 k-points, 4 steps): 13 s on 4 vCPUs (AMD EPYC).", "r²SCAN single point with band energies, 2 runs (8 atoms, 64 k-points): 9 s (bands at 3 k-points) and 14 s (bands at 63 k-points) on 4 vCPUs (AMD EPYC).", "Together these used 4.8 vCPU-minutes."]}}